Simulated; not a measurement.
{"material": "amorphous Si₆₁Ba₂₆La₁₃ oxynitride with 13% N", "family": "silicate glasses and oxynitrides", "design": {"base": "Si", "second": "Ba", "second_percent": 26, "third": "La", "third_percent": 13, "fourth": null, "fourth_percent": 0, "nitrogen": 13}, "nominal_atomic_percent": {"Ba": 10.11, "La": 5.05, "N": 7.95, "O": 53.18, "Si": 23.71}, "method": "One cell of this glass, which learned potentials quenched from the melt and DFT then relaxed. One cell's values scatter about the glass's. Springs kept the hot anions from pairing. So fast a quench leaves more disorder than a real glass has, and the composition may really crystallise or unmix. VASP then calculated the cells in r²SCAN+rVV10 at one k-point, without spin. A cell counts as relaxed if no force is over 0.15 eV/Å. A learned potential proposes how the ions follow a strain or a field, and directions in which it slides are pinned. That can leave one cell's modulus a fifth too high. The moduli are Voigt's averages, an upper bound. Neighbours are counted within 1.32 times the cation's usual distance to its three nearest anions, and their means are over the cations. The mean bond length averages each kind of bond's median. The formation energy is from the elements' crystals and molecules, whose runs had their own cutoff and k-meshes, with no correction. The electrons' responses are plain r²SCAN's. The spectrum is of independent electrons on a finer mesh, with the empty bands raised by HSE06's shift. Tauc's line is fitted where α is 30,000 to 200,000 per cm, and no gap is given where it ends well below the cells' lowest transitions. The index is at 633 nm, from ε∞ in a finite field, with that spectrum's dispersion.", "check_against_measurements": {"summary": "Against measurements on dense films and bulk glasses of oxides and oxynitrides, this method's mean error, and its root-mean-square error in a change, were: density 1% low and 5% (45 cases); Young's modulus 18% low and 21% (29 cases); index 1% high and 3% (34 cases); dielectric constant κ 3% low and 37% (76 cases); Tauc gap 13% low and 23% (31 cases, and 1 with no value). Over amorphous materials of all sorts, they were 1% high and 2% for 50 bond lengths, and 1% high and 13% for 53 coordination numbers. No formation energy or thermal conductivity was compared.", "properties": {"density": {"bar": "met", "least_change_taken_as_resolved": "12%"}, "Young's modulus": {"bar": "missed, with an error in a change of 21% (23% among films), against a bar of 11% and 64% for predicting no change", "least_change_taken_as_resolved": "26%"}, "refractive index": {"bar": "missed, with an error in a change of 4.1% among films, against a bar of 3.5% and 19% for predicting no change", "least_change_taken_as_resolved": "7%"}, "dielectric constant κ": {"bar": "missed, with an error in a change of 37% (45% among films), against a bar of 15% and 90% for predicting no change", "least_change_taken_as_resolved": "57%"}, "Tauc gap": {"bar": "missed, with an error in a change of 23%, against a bar of 9% and 39% for predicting no change", "least_change_taken_as_resolved": "26%"}, "mean bond length": {"bar": "missed, with an error in a change of 2.7% among films, against a bar of 2% and 22% for predicting no change", "least_change_taken_as_resolved": "4%"}, "mean coordination number": {"bar": "missed, with an error in a change of 13% (15% among films), against a bar of 10% and 69% for predicting no change", "least_change_taken_as_resolved": "17%"}}}, "atoms_in_the_cell": {"Ba": 10, "La": 5, "N": 7, "O": 53, "Si": 23}, "density_g_per_cm3": 4.058, "youngs_modulus_gpa": 77.897, "mean_coordination": 5.289, "mean_bond_length_angstrom": 2.225, "formation_energy_ev_per_atom": -2.982, "bulk_modulus_gpa": 60.005, "shear_modulus_gpa": 30.342, "failures": [], "structure_from_the_learned_potential": {"cubic_cell_side_angstrom": 11.458, "positions_angstrom": {"Ba": [[0.108, 1.624, 8.088], [2.299, 1.419, 4.74], [6.208, 2.319, 1.058], [5.654, 4.281, 6.038], [0.489, 9.375, 4.135], [9.278, 7.333, 1.25], [4.684, 8.38, 5.698], [6.538, 5.972, 10.549], [1.858, 6.403, 1.459], [8.12, 10.705, 9.713]], "La": [[7.64, 10.005, 3.733], [10.852, 4.992, 5.371], [4.519, 1.15, 8.74], [11.113, 5.175, 9.731], [2.945, 6.978, 8.992]], "N": [[2.939, 1.645, 2.086], [6.884, 1.319, 8.101], [10.552, 7.592, 10.093], [8.565, 5.88, 3.662], [8.991, 8.782, 7.966], [8.319, 2.032, 10.545], [7.924, 5.574, 6.342]], "O": [[10.859, 5.273, 0.862], [9.622, 7.457, 5.515], [8.777, 6.102, 8.944], [4.988, 8.594, 0.241], [1.28, 3.663, 1.35], [1.339, 3.397, 6.595], [2.315, 0.212, 8.516], [0.017, 8.724, 6.696], [2.807, 3.12, 8.93], [9.255, 0.861, 4.247], [10.947, 2.707, 10.245], [11.23, 9.363, 0.55], [6.897, 11.012, 5.889], [5.777, 2.653, 10.01], [10.154, 0.359, 0.126], [7.658, 4.892, 1.223], [9.796, 10.24, 2.41], [3.604, 4.39, 2.376], [1.867, 5.081, 10.388], [0.719, 11.435, 1.888], [9.995, 4.228, 7.606], [8.185, 3.161, 3.215], [2.501, 8.038, 6.923], [5.577, 10.712, 10.031], [2.383, 8.383, 2.805], [3.816, 2.46, 6.708], [3.071, 10.425, 4.289], [2.098, 0.339, 11.101], [7.98, 8.136, 10.405], [7.099, 8.468, 1.882], [9.157, 0.741, 6.848], [0.648, 9.978, 9.679], [10.159, 2.704, 1.245], [4.923, 9.106, 2.932], [9.588, 10.011, 5.482], [3.518, 3.265, 0.035], [0.069, 0.377, 5.583], [5.085, 8.103, 9.148], [3.236, 9.653, 9.964], [7.486, 3.96, 8.528], [6.981, 0.798, 3.065], [0.685, 6.341, 7.818], [4.377, 6.069, 4.405], [5.023, 6.608, 1.848], [3.222, 10.536, 1.571], [6.072, 4.489, 3.207], [0.841, 6.754, 5.176], [11.19, 4.095, 3.329], [4.322, 5.212, 9.884], [1.598, 7.78, 10.857], [3.426, 5.087, 7.25], [7.126, 7.936, 4.913], [7.326, 2.103, 5.469]], "Si": [[7.901, 1.765, 3.958], [3.165, 4.157, 10.174], [9.965, 0.175, 5.544], [2.067, 10.764, 9.807], [9.085, 7.747, 9.277], [2.791, 3.631, 7.282], [4.832, 9.299, 10.2], [10.778, 10.787, 1.253], [3.35, 9.644, 2.914], [9.865, 2.02, 11.228], [5.551, 8.187, 1.706], [2.246, 0.339, 1.284], [7.461, 0.87, 6.615], [7.726, 4.719, 2.819], [8.163, 6.696, 5.092], [11.138, 3.924, 1.727], [9.834, 8.716, 6.575], [8.549, 4.961, 7.738], [4.755, 5.446, 3.014], [2.803, 3.177, 1.512], [0.272, 8.639, 10.588], [7.257, 2.488, 9.309], [1.046, 7.404, 6.651]]}}, "structure_relaxed_by_dft": {"cubic_cell_side_angstrom": 11.441, "positions_angstrom": {"Ba": [[0.113, 1.506, 8.096], [2.288, 1.382, 4.721], [6.192, 2.374, 1.064], [5.611, 4.211, 5.999], [0.479, 9.335, 4.093], [9.305, 7.33, 1.279], [4.788, 8.326, 5.783], [6.519, 6.001, 10.569], [1.906, 6.377, 1.398], [8.11, 10.737, 9.711]], "La": [[7.608, 10.012, 3.683], [10.956, 4.986, 5.391], [4.523, 1.127, 8.711], [11.068, 5.201, 9.664], [2.958, 6.942, 8.95]], "N": [[2.958, 1.617, 2.088], [6.889, 1.358, 8.081], [10.51, 7.594, 10.074], [8.59, 5.79, 3.804], [8.961, 8.832, 7.979], [8.281, 2.048, 10.557], [7.612, 5.754, 6.469]], "O": [[10.878, 5.279, 0.869], [9.606, 7.372, 5.634], [8.717, 6.147, 8.969], [4.992, 8.549, 0.232], [1.301, 3.654, 1.349], [1.282, 3.356, 6.645], [2.345, 0.17, 8.484], [0.019, 8.75, 6.697], [2.82, 3.07, 8.926], [9.22, 0.822, 4.218], [10.895, 2.73, 10.168], [11.249, 9.347, 0.546], [6.851, 11.018, 5.872], [5.74, 2.643, 9.994], [10.162, 0.367, 0.094], [7.731, 4.977, 1.258], [9.77, 10.223, 2.374], [3.629, 4.358, 2.39], [1.837, 5.033, 10.32], [0.729, 11.41, 1.884], [9.873, 4.357, 7.498], [8.201, 3.127, 3.146], [2.524, 8.06, 6.918], [5.57, 10.693, 10.027], [2.372, 8.348, 2.774], [3.766, 2.413, 6.676], [3.049, 10.389, 4.282], [2.107, 0.329, 11.072], [7.946, 8.187, 10.43], [7.107, 8.429, 1.87], [9.142, 0.712, 6.823], [0.644, 9.966, 9.646], [10.178, 2.698, 1.225], [4.923, 9.064, 2.934], [9.557, 9.955, 5.449], [3.521, 3.25, 0.044], [0.06, 0.341, 5.557], [5.09, 8.092, 9.1], [3.234, 9.6, 9.971], [7.441, 4.002, 8.562], [6.923, 0.819, 3.05], [0.688, 6.343, 7.759], [4.413, 6.046, 4.414], [5.026, 6.574, 1.84], [3.237, 10.494, 1.559], [6.097, 4.466, 3.185], [0.867, 6.823, 5.135], [11.193, 4.062, 3.334], [4.309, 5.204, 9.894], [1.582, 7.732, 10.784], [3.388, 5.045, 7.242], [7.189, 7.998, 4.839], [7.346, 2.12, 5.444]], "Si": [[7.891, 1.761, 3.925], [3.159, 4.127, 10.16], [9.936, 0.133, 5.513], [2.082, 10.722, 9.79], [9.036, 7.787, 9.287], [2.76, 3.581, 7.289], [4.837, 9.267, 10.183], [10.774, 10.775, 1.232], [3.35, 9.602, 2.912], [9.848, 2.037, 11.194], [5.555, 8.153, 1.703], [2.263, 0.321, 1.277], [7.448, 0.883, 6.596], [7.762, 4.712, 2.848], [8.121, 6.696, 5.155], [11.146, 3.919, 1.727], [9.813, 8.703, 6.593], [8.419, 5.06, 7.731], [4.773, 5.421, 3.016], [2.814, 3.153, 1.524], [0.267, 8.622, 10.555], [7.234, 2.517, 9.305], [1.063, 7.446, 6.627]]}}, "run_times": ["melt and quench on the learned potential PET-MAD-S 1.6 (with VASP's single points, to correct its pressure), 6 runs (98 to 105 atoms): 3,929 to 4,624 s each on 4 vCPUs (Intel Xeon).", "r²SCAN+rVV10 relaxation in VASP, 6 runs (98 to 105 atoms): 547 to 5,427 s each on 16 vCPUs (AMD EPYC, Intel Xeon).", "r²SCAN response to a field in VASP, 4 runs (98 to 103 atoms): 2,306 to 3,253 s each on 16 vCPUs (AMD EPYC).", "r²SCAN+rVV10 force constants in VASP, 4 runs (98 to 103 atoms): 709 to 1,136 s each on 16 vCPUs (AMD EPYC, Intel Xeon).", "r²SCAN+rVV10 elastic constants in VASP, 6 runs (98 to 105 atoms): 832 to 2,032 s each on 16 vCPUs (AMD EPYC, Intel Xeon).", "HSE06 levels in VASP, 4 runs (98 to 103 atoms): 182 to 338 s each on 16 vCPUs (AMD EPYC, Intel Xeon).", "r²SCAN optical spectrum in VASP, 4 runs (98 to 103 atoms): 693 to 1,258 s each on 16 vCPUs (AMD EPYC, Intel Xeon).", "r²SCAN response to a field in VASP (again, by damped steps, as the Born charges had missed their sum rule) (98 atoms): 1,261 s on 16 vCPUs (Intel Xeon)."]}